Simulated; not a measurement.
{"material": "amorphous Hf₅₁Al₂₉Ta₂₀ oxide", "nominal_atomic_percent": {"Al": 9.81, "Hf": 17.26, "O": 66.16, "Ta": 6.77}, "how_its_cells_were_made": "The learned potential PET-MAD-S 1.6 cooled 6 melts of about 98 atoms (starting temperature 4000 to 4500 K) at 88 to 98 K/ps, with its pressure corrected to DFT's, to 45% of their starting temperature, and then to 300 K in a few ps. VASP, in r²SCAN+rVV10 without spin, then relaxed each glass's atoms and volume at 0 K. Springs kept the hot anions from pairing. So fast a quench leaves more disorder than a real glass has, and the composition may really crystallise or unmix.", "cell": "Number 1 of 6. One cell's values scatter about the glass's.", "atoms_in_the_cell": {"Al": 9, "Hf": 17, "O": 65, "Ta": 7}, "structure": {"method": "A learned potential's quench, last relaxed in r²SCAN+rVV10 by our DFT code.", "cubic_cell_side_angstrom": 10.651, "positions_angstrom": {"Al": [[3.27, 1.79, 4.81], [8.09, 6.81, 2.66], [0.87, 2.43, 3.96], [0.15, 8.05, 3.48], [2.2, 4.79, 6.15], [1.27, 1.22, 9.26], [5.63, 6.94, 1.97], [6.21, 8.87, 4.51], [1.03, 10.04, 5.28]], "Hf": [[4.16, 8.41, 10.18], [6.31, 1.14, 3.22], [3.7, 10.44, 7.57], [6.37, 0.26, 10.24], [6.06, 7.49, 7.76], [8.58, 3.55, 1.95], [3.51, 1.33, 1.42], [4.24, 2.63, 8.3], [3.09, 7.75, 5.88], [8.47, 6.22, 10.18], [3.14, 8.49, 2.76], [3.06, 5.57, 8.99], [3.32, 4.8, 3.22], [8.75, 9.05, 7.13], [0.94, 6.44, 0.67], [0.98, 3.4, 1.08], [6.44, 1.37, 6.39]], "O": [[10.45, 10.32, 1.35], [1.28, 7.78, 2.12], [9.25, 8.11, 2.55], [5.77, 3.35, 7.06], [1.74, 0.9, 4.69], [4.38, 8.57, 4.42], [2.56, 1.42, 8.13], [7.91, 7.39, 8.51], [6.59, 2.87, 1.94], [4.59, 4.24, 9.48], [8.65, 10.04, 8.84], [5.1, 4.52, 4.19], [3.4, 10.05, 9.48], [7.21, 9.83, 3.26], [4.76, 6.76, 9.12], [1.66, 5.09, 2.07], [7.59, 4.28, 10.62], [8.21, 2.48, 7.44], [0.45, 4.71, 6.37], [8.11, 5.1, 2.97], [10.51, 10.33, 6.66], [2.26, 9.55, 6.53], [10.26, 9.77, 4.07], [2.47, 7.22, 10.22], [2.87, 10.17, 1.83], [5.54, 0.44, 1.43], [3.92, 6.57, 2.64], [5.44, 5.49, 1.0], [8.18, 0.26, 6.3], [10.25, 6.56, 4.32], [5.94, 9.08, 9.42], [0.59, 10.29, 9.48], [9.08, 4.86, 8.68], [8.47, 1.39, 2.78], [7.44, 1.9, 9.88], [5.55, 0.78, 8.18], [4.51, 8.61, 7.11], [8.08, 5.14, 5.78], [4.31, 1.58, 3.42], [6.57, 7.33, 3.48], [4.18, 1.5, 6.27], [10.47, 2.05, 8.48], [1.59, 4.77, 10.17], [1.93, 2.26, 2.5], [2.42, 6.48, 7.32], [6.8, 2.58, 4.81], [10.03, 7.54, 6.84], [10.27, 2.27, 5.27], [5.89, 0.02, 5.02], [1.68, 8.49, 4.45], [2.35, 3.4, 4.79], [10.39, 3.27, 2.81], [3.96, 3.5, 1.61], [9.82, 2.8, 0.25], [4.79, 8.4, 1.38], [9.85, 5.38, 0.85], [4.75, 1.92, 10.3], [5.56, 5.99, 6.51], [7.09, 8.44, 6.11], [2.74, 5.93, 4.9], [7.35, 6.99, 1.01], [8.09, 10.11, 0.68], [1.96, 1.94, 0.03], [3.0, 4.04, 7.52], [10.07, 7.69, 10.33]], "Ta": [[8.97, 10.22, 2.59], [9.7, 1.42, 6.76], [6.29, 4.47, 5.59], [8.78, 3.09, 9.28], [5.53, 3.75, 0.53], [9.79, 9.58, 10.36], [9.79, 5.91, 5.97]]}}, "density": {"method": "The volume that VASP's r²SCAN+rVV10 gave after the learned potential's quench.", "known_error": "It was 4% from the measured density (root mean square) in 45 oxide glasses and dense films.", "g_per_cm3": 7.67}, "thermal_conductivity": {"method": "Calculated by the harmonic theory of Allen and Feldman, in r²SCAN+rVV10 without spin, by our plane-wave PAW DFT code. That relaxed the cell's atoms again at its volume, to 0.003 eV/Å, and found its force constants by perturbation theory, at 500 eV and Γ. They were interpolated to 4×4×4 wavevectors, with the long-ranged forces of the Born charges. A mode's diffusivity sums its couplings to the others by the heat flux, and we gave that sum's delta function a Gaussian's standard deviation of 1.2 meV, which is four spacings of the lower half of the modes. The modes have Bose–Einstein statistics, and the structure is frozen at every temperature. Anharmonicity, the long free paths of sound waves, any electrons' heat and a film's interfaces are left out.", "known_error": "It usually reads low, and it failed its check on films. For about 55 bulk oxide glasses at room temperature, it gave a median 0.8 of the measured value, and 0.65 to 1.1 for eight in ten. About a quarter of those were measured as diffusivities, which we multiplied by our own heat capacities. For 19 oxide and nitride films the median was 0.8 too, but that range was 0.5 to 1.6, and it predicted the changes between one laboratory's films no better than assuming none. In–Zn and In–Ga–Zn oxides read 0.45 to 0.75, and no oxide of Hf or Zr could be checked. Other temperatures are nearly unchecked, and the cold values can be much lower still, as Si₃N₄'s was at 100 K.", "at_300_k_w_per_m_k": 0.768, "along_x_y_and_z_at_300_k_w_per_m_k": [0.773, 0.816, 0.715], "by_temperature_w_per_m_k": {"100 K": 0.365, "150 K": 0.509, "200 K": 0.621, "250 K": 0.705, "300 K": 0.768, "400 K": 0.849, "500 K": 0.896, "600 K": 0.925}}, "dielectric_response": {"method": "Perturbation theory in r²SCAN+rVV10 by our DFT code, on a shifted 2×2×2 mesh, with the ions' part from the harmonic modes at Γ. One soft mode can dominate that part in a cell.", "known_error": "These weren't themselves checked against measurements. In 356 oxide cells both constants were a median 2% above those of a method in VASP, whose static constant erred by about 25% against measured oxides. That one was 1.6 to 1.8 times too high for five of nine films with much La or Zr, and only 0.4 to 0.6 of the four highest measured constants, those of Nb₂O₅, SrTa₂O₆, LaLuO₃ and a bismuth borate.", "electronic_dielectric_constant": 3.93, "static_dielectric_constant": 14.7, "mean_born_charges_e": {"Al": 3.2, "Hf": 4.88, "O": -2.3, "Ta": 5.37}}, "run_times": ["r²SCAN+rVV10 relaxation, perturbation theory with a field and Allen–Feldman sums in our DFT code (98 atoms): 588 s on 16 vCPUs (AMD EPYC)."]}